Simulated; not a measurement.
{"material": "amorphous W₇₆B₂₄", "nominal_atomic_percent": {"B": 24.0, "W": 76.0}, "how_its_cells_were_made": "The learned potential PET-MAD-S 1.6 cooled 6 melts of about 100 atoms (starting temperature 4500 K) at 120 K/ps, with its pressure corrected to DFT's, to 45% of their starting temperature, and then to 300 K in a few ps. VASP, in r²SCAN at one k-point, without spin, then relaxed each glass's atoms and volume at 0 K. So fast a quench leaves more disorder than a real glass has, and the composition may really crystallise or unmix.", "cell": "Number 3 of 6. One cell's values scatter about the glass's.", "atoms_in_the_cell": {"B": 24, "W": 76}, "structure": {"method": "A learned potential's quench, relaxed in r²SCAN by VASP.", "cubic_cell_side_angstrom": 11.15, "positions_angstrom": {"B": [[9.85, 5.68, 9.46], [9.05, 7.81, 1.91], [0.33, 4.27, 6.33], [2.3, 10.27, 4.98], [3.99, 2.37, 5.53], [6.74, 9.0, 8.54], [0.11, 5.67, 2.85], [7.27, 4.54, 1.24], [5.55, 4.24, 1.61], [2.05, 7.17, 0.38], [7.87, 8.63, 10.08], [0.47, 2.52, 6.77], [1.6, 2.39, 1.78], [3.7, 10.34, 10.65], [6.21, 10.87, 5.29], [9.36, 0.3, 3.45], [8.62, 1.17, 7.84], [0.71, 8.06, 7.79], [7.39, 2.45, 7.46], [9.76, 2.13, 0.88], [4.36, 7.4, 2.85], [3.33, 7.84, 7.28], [6.34, 5.51, 8.48], [2.8, 10.92, 9.2]], "W": [[7.14, 8.99, 1.24], [8.73, 10.21, 8.69], [8.26, 6.59, 11.09], [4.46, 9.5, 8.63], [10.86, 3.52, 2.38], [8.52, 6.92, 5.37], [1.9, 10.03, 7.25], [8.1, 7.11, 8.25], [3.06, 9.25, 3.24], [10.76, 1.89, 4.51], [5.97, 4.33, 10.47], [0.42, 10.19, 9.5], [6.21, 10.44, 10.4], [1.81, 6.0, 7.34], [7.29, 9.11, 6.24], [10.95, 0.54, 1.73], [10.31, 7.91, 9.44], [3.72, 2.92, 1.01], [6.93, 4.45, 3.62], [1.86, 1.17, 5.69], [6.48, 2.2, 0.99], [4.22, 8.51, 0.8], [1.78, 4.76, 1.37], [6.93, 0.36, 3.18], [10.58, 7.6, 3.7], [9.86, 4.76, 4.67], [2.49, 3.53, 6.85], [6.07, 6.48, 1.63], [3.96, 0.88, 7.27], [1.41, 5.29, 4.63], [2.37, 8.1, 9.51], [9.89, 9.3, 0.5], [8.57, 2.38, 2.92], [7.34, 1.78, 9.67], [1.47, 9.41, 0.84], [8.23, 4.29, 8.75], [5.69, 9.18, 3.48], [4.43, 9.49, 5.95], [8.95, 5.57, 2.37], [2.49, 3.05, 3.84], [5.08, 2.57, 3.26], [5.38, 3.31, 7.94], [9.06, 3.96, 0.04], [5.68, 7.17, 7.03], [3.84, 5.88, 0.13], [10.4, 6.19, 7.11], [8.33, 0.27, 0.81], [6.16, 6.79, 4.36], [10.92, 6.87, 0.94], [10.69, 0.48, 7.14], [4.04, 5.14, 2.98], [1.53, 1.52, 8.61], [2.11, 0.51, 2.88], [4.6, 4.56, 5.53], [0.04, 10.36, 4.44], [3.68, 7.05, 5.04], [10.1, 9.03, 6.66], [4.53, 1.38, 9.89], [6.36, 2.14, 5.49], [2.96, 3.6, 9.69], [9.38, 2.95, 6.61], [2.14, 0.85, 0.06], [4.06, 5.73, 8.5], [6.43, 0.16, 7.66], [5.84, 7.38, 9.99], [4.26, 0.42, 4.4], [8.63, 9.34, 3.62], [11.12, 3.88, 8.55], [1.39, 8.1, 5.52], [0.55, 2.93, 11.01], [4.64, 11.12, 1.47], [8.49, 0.33, 5.57], [1.06, 5.76, 9.96], [2.08, 7.06, 2.58], [7.31, 4.74, 6.36], [9.96, 1.27, 9.86]]}}, "density": {"method": "The volume that VASP's r²SCAN gave after the learned potential's quench.", "known_error": "Against 31 measured amorphous metals it was 3% high on average, and its root-mean-square error in a change was 9%.", "g_per_cm3": 17.0}, "resistivity": {"method": "Calculated by the Kubo–Greenwood formula, in r²SCAN without spin, by our plane-wave PAW DFT code, at 500 eV on a shifted 3×3×3 mesh. The formula's delta function is broadened to a half-width of 0.1 eV at 1/e of its height. The conductivity is averaged over the axes. The structure is VASP's relaxed one, with no thermal motion, so the temperature enters only by the Fermi function. Spin–orbit coupling, localisation beyond the cell, and a real sample's impurities, voids and surfaces are left out.", "known_error": "It narrowly missed our bar on 93 measured amorphous metals with under 40% of Mn, Fe and Co. It was about 10% low on average, and the root-mean-square error of the logarithm was 26% (32% among films), against 53% for one constant. By a split made afterwards, the 71 that are based on transition metals give 21% against 28%, with 83% of clearly different pairs in the right order, where our bar is 85%. All ten that measure over 300 µΩ cm came out at 0.4 to 0.7 of that. Only one of the 93 held nitrogen, and none was a boride or phosphide of an early transition metal.", "at_300_k_microohm_cm": 157.0, "at_other_broadenings_microohm_cm": {"0.05 eV": 174.0, "0.2 eV": 155.0, "0.4 eV": 149.0}, "notes_on_the_results": {"cautions": ["Among the checked alloys that were calculated at 100 to 200 µΩ cm, one constant did as well as this method (22%), so a small difference from another such alloy may not be real."]}}, "density_of_states": {"method": "Our sums over the same levels, in r²SCAN without spin, by our plane-wave PAW DFT code, each broadened by exp(−x²/s²) with s = 0.15 eV, and counting both spins.", "known_error": "It wasn't checked against measurements. A measured Sommerfeld coefficient is larger than the bare one, by the electrons' coupling to vibrations and spins.", "at_the_fermi_level_per_ev_and_atom": 0.48}, "run_times": ["r²SCAN ground state and Kubo–Greenwood sums in our DFT code (100 atoms): 151 s on 16 vCPUs (AMD EPYC)."]}